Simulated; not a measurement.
{"material": "amorphous Si₆₅Ca₂₄Al₁₁ oxynitride with 37% N", "family": "silicate glasses and oxynitrides", "design": {"base": "Si", "second": "Al", "second_percent": 11, "third": "Ca", "third_percent": 24, "fourth": null, "fourth_percent": 0, "nitrogen": 37}, "nominal_atomic_percent": {"Al": 4.51, "Ca": 9.84, "N": 21.83, "O": 37.17, "Si": 26.65}, "method": "One cell of this glass, which learned potentials quenched from the melt and DFT then relaxed. One cell's values scatter about the glass's. Springs kept the hot anions from pairing. So fast a quench leaves more disorder than a real glass has, and the composition may really crystallise or unmix. VASP then calculated the cells in r²SCAN+rVV10 at one k-point, without spin. A learned potential proposes how the ions follow a strain or a field, and directions in which it slides are pinned. That can leave one cell's modulus a fifth too high. The moduli are Voigt's averages, an upper bound. Neighbours are counted within 1.32 times the cation's usual distance to its three nearest anions, and their means are over the cations. The mean bond length averages each kind of bond's median. The formation energy is from the elements' crystals and molecules, with no correction. The electrons' responses are plain r²SCAN's. The spectrum is of independent electrons on a finer mesh, with the empty bands raised by HSE06's shift. Tauc's line is fitted where α is 30,000 to 200,000 per cm, and no gap is given where it ends well below the cells' lowest transitions. The index is at 633 nm, from ε∞ in a finite field, with that spectrum's dispersion.", "check_against_measurements": {"summary": "Against measurements on dense films and bulk glasses of oxides and oxynitrides, this method's mean error, and its root-mean-square error in a change, were: density 1% low and 5% (45 cases); Young's modulus 18% low and 21% (29 cases); index 1% high and 3% (34 cases); dielectric constant κ 3% low and 37% (76 cases); Tauc gap 13% low and 23% (31 cases, and 1 with no value). Over amorphous materials of all sorts, they were 1% high and 2% for 50 bond lengths, and 1% high and 13% for 53 coordination numbers. No formation energy or thermal conductivity was compared.", "properties": {"density": {"bar": "met", "least_change_taken_as_resolved": "12%"}, "Young's modulus": {"bar": "missed, with an error in a change of 21% (23% among films), against a bar of 11% and 64% for predicting no change", "least_change_taken_as_resolved": "26%"}, "refractive index": {"bar": "missed, with an error in a change of 4.1% among films, against a bar of 3.5% and 19% for predicting no change", "least_change_taken_as_resolved": "7%"}, "dielectric constant κ": {"bar": "missed, with an error in a change of 37% (45% among films), against a bar of 15% and 90% for predicting no change", "least_change_taken_as_resolved": "57%"}, "Tauc gap": {"bar": "missed, with an error in a change of 23%, against a bar of 9% and 39% for predicting no change", "least_change_taken_as_resolved": "26%"}, "mean bond length": {"bar": "missed, with an error in a change of 2.7% among films, against a bar of 2% and 22% for predicting no change", "least_change_taken_as_resolved": "4%"}, "mean coordination number": {"bar": "missed, with an error in a change of 13% (15% among films), against a bar of 10% and 69% for predicting no change", "least_change_taken_as_resolved": "17%"}}}, "atoms_in_the_cell": {"Al": 5, "Ca": 10, "N": 23, "O": 39, "Si": 28}, "density_g_per_cm3": 3.004, "youngs_modulus_gpa": 147.305, "mean_coordination": 4.651, "mean_bond_length_angstrom": 1.956, "formation_energy_ev_per_atom": -2.381, "bulk_modulus_gpa": 104.348, "shear_modulus_gpa": 58.236, "failures": [], "structure_from_the_learned_potential": {"cubic_cell_side_angstrom": 10.799, "positions_angstrom": {"Al": [[5.597, 2.679, 10.722], [8.37, 3.347, 8.327], [3.898, 1.727, 4.994], [1.167, 6.095, 2.789], [3.045, 6.734, 5.97]], "Ca": [[6.311, 0.261, 9.295], [8.951, 7.306, 4.386], [10.011, 0.996, 0.536], [0.941, 4.071, 5.479], [2.457, 2.089, 1.908], [2.093, 10.508, 7.544], [7.089, 1.446, 2.859], [5.384, 5.049, 7.413], [4.467, 8.051, 9.52], [10.672, 8.899, 1.684]], "N": [[10.783, 6.668, 8.807], [6.956, 3.865, 10.43], [8.639, 10.489, 9.352], [2.852, 3.08, 4.402], [2.849, 5.968, 1.633], [5.938, 5.993, 1.214], [0.411, 6.589, 0.822], [3.576, 0.025, 1.074], [2.32, 8.345, 5.493], [6.967, 1.036, 5.282], [0.926, 10.056, 4.328], [2.386, 5.724, 9.73], [9.326, 0.158, 6.594], [8.853, 5.733, 5.929], [8.547, 7.846, 8.107], [9.361, 3.151, 6.732], [0.255, 7.519, 3.527], [1.661, 2.949, 10.407], [9.587, 3.103, 9.774], [6.054, 9.731, 2.576], [8.59, 5.708, 10.755], [4.825, 2.276, 6.573], [0.018, 1.352, 8.22]], "O": [[0.329, 1.752, 5.304], [5.305, 8.901, 5.37], [0.061, 9.4, 8.225], [8.797, 3.49, 4.16], [8.953, 3.376, 1.586], [7.765, 9.275, 4.757], [3.724, 3.927, 8.593], [9.249, 0.429, 4.011], [7.742, 5.033, 8.144], [6.332, 1.401, 0.781], [4.174, 7.398, 7.262], [4.641, 4.624, 3.07], [6.88, 3.733, 5.88], [4.167, 3.942, 0.443], [4.206, 5.402, 5.557], [5.884, 9.219, 8.023], [6.589, 6.954, 6.644], [3.577, 9.479, 3.356], [0.985, 10.365, 0.275], [3.18, 9.959, 9.344], [8.222, 5.589, 2.858], [6.395, 7.231, 3.735], [8.575, 10.38, 1.546], [4.607, 1.14, 3.349], [7.157, 2.105, 7.936], [10.471, 8.02, 6.128], [2.241, 5.668, 4.23], [2.505, 1.789, 7.783], [0.025, 4.702, 3.066], [0.424, 1.354, 2.587], [0.773, 4.068, 8.142], [5.886, 6.315, 9.395], [9.422, 8.217, 10.545], [6.914, 8.997, 10.623], [3.183, 0.198, 5.519], [7.931, 7.907, 1.942], [4.789, 1.884, 9.361], [2.59, 8.232, 0.228], [1.786, 5.949, 6.914]], "Si": [[8.013, 6.384, 7.257], [1.269, 5.626, 8.391], [8.272, 8.868, 9.553], [9.817, 10.715, 8.226], [7.347, 9.375, 1.424], [6.283, 8.847, 4.089], [0.453, 2.818, 9.187], [4.443, 10.551, 2.446], [10.147, 1.69, 6.631], [6.499, 2.166, 6.41], [2.033, 6.683, 0.338], [8.473, 4.12, 5.664], [8.624, 3.961, 0.064], [2.653, 9.769, 4.637], [3.526, 4.586, 4.307], [7.029, 6.591, 2.361], [0.734, 8.374, 4.861], [2.549, 9.97, 0.04], [5.534, 8.209, 6.848], [6.797, 5.585, 10.47], [0.08, 0.707, 4.005], [8.256, 0.015, 5.281], [3.941, 2.347, 8.024], [9.292, 4.331, 2.876], [2.873, 4.068, 10.021], [4.371, 5.269, 1.619], [10.003, 6.674, 10.443], [10.251, 7.941, 7.76]]}}, "structure_relaxed_by_dft": {"cubic_cell_side_angstrom": 10.783, "positions_angstrom": {"Al": [[5.582, 2.664, 10.718], [8.36, 3.335, 8.309], [3.891, 1.729, 4.989], [1.156, 6.087, 2.785], [3.039, 6.717, 5.939]], "Ca": [[6.301, 0.257, 9.282], [8.922, 7.298, 4.381], [10.001, 1.008, 0.534], [0.92, 4.083, 5.489], [2.451, 2.098, 1.91], [2.085, 10.501, 7.535], [7.115, 1.442, 2.85], [5.378, 5.038, 7.402], [4.441, 8.028, 9.494], [10.642, 8.895, 1.689]], "N": [[10.775, 6.664, 8.805], [6.943, 3.847, 10.419], [8.623, 10.476, 9.341], [2.826, 3.078, 4.414], [2.838, 5.945, 1.637], [5.931, 5.974, 1.215], [0.416, 6.591, 0.83], [3.549, 0.055, 1.076], [2.316, 8.332, 5.476], [6.945, 1.025, 5.262], [0.925, 10.045, 4.315], [2.399, 5.727, 9.719], [9.32, 0.155, 6.58], [8.852, 5.722, 5.916], [8.539, 7.832, 8.094], [9.364, 3.154, 6.722], [0.235, 7.499, 3.526], [1.661, 2.954, 10.405], [9.576, 3.09, 9.758], [6.043, 9.722, 2.57], [8.583, 5.691, 10.738], [4.815, 2.271, 6.569], [0.017, 1.351, 8.213]], "O": [[0.329, 1.754, 5.286], [5.289, 8.893, 5.361], [0.069, 9.387, 8.216], [8.78, 3.474, 4.15], [8.938, 3.354, 1.584], [7.752, 9.26, 4.75], [3.723, 3.927, 8.58], [9.234, 0.434, 4.002], [7.727, 5.017, 8.127], [6.315, 1.378, 0.791], [4.164, 7.379, 7.247], [4.635, 4.603, 3.068], [6.871, 3.722, 5.871], [4.17, 3.939, 0.44], [4.215, 5.39, 5.549], [5.88, 9.198, 8.014], [6.582, 6.942, 6.626], [3.58, 9.473, 3.348], [0.968, 10.34, 0.26], [3.169, 9.937, 9.327], [8.229, 5.584, 2.852], [6.386, 7.216, 3.731], [8.568, 10.371, 1.543], [4.598, 1.158, 3.345], [7.151, 2.092, 7.92], [10.452, 8.011, 6.118], [2.247, 5.68, 4.233], [2.489, 1.795, 7.78], [0.041, 4.676, 3.055], [0.427, 1.361, 2.574], [0.787, 4.07, 8.141], [5.87, 6.301, 9.385], [9.401, 8.208, 10.537], [6.895, 8.986, 10.607], [3.182, 0.201, 5.516], [7.919, 7.899, 1.939], [4.777, 1.878, 9.355], [2.608, 8.229, 0.254], [1.781, 5.951, 6.9]], "Si": [[8.007, 6.372, 7.243], [1.277, 5.63, 8.383], [8.258, 8.854, 9.536], [9.804, 10.702, 8.216], [7.331, 9.369, 1.419], [6.268, 8.838, 4.078], [0.462, 2.814, 9.178], [4.434, 10.556, 2.437], [10.14, 1.689, 6.619], [6.486, 2.154, 6.396], [2.037, 6.684, 0.347], [8.462, 4.11, 5.655], [8.611, 3.947, 0.06], [2.651, 9.758, 4.628], [3.52, 4.574, 4.305], [7.022, 6.576, 2.356], [0.73, 8.363, 4.85], [2.541, 9.963, 0.045], [5.524, 8.191, 6.833], [6.789, 5.567, 10.454], [0.08, 0.707, 3.991], [8.243, 0.014, 5.273], [3.933, 2.344, 8.018], [9.286, 4.314, 2.87], [2.875, 4.068, 10.012], [4.368, 5.26, 1.619], [9.99, 6.668, 10.438], [10.24, 7.927, 7.753]]}}, "run_times": ["melt and quench on the learned potential PET-MAD-S 1.6 (with VASP's single points, to correct its pressure), 6 runs (97 to 105 atoms): 6,339 to 7,183 s each on 4 vCPUs (AMD EPYC).", "r²SCAN+rVV10 relaxation in VASP, 6 runs (97 to 105 atoms): 222 to 862 s each on 16 vCPUs (AMD EPYC).", "r²SCAN response to a field in VASP, 4 runs (97 to 100 atoms): 1,238 to 1,525 s each on 16 vCPUs (AMD EPYC).", "r²SCAN+rVV10 force constants in VASP, 4 runs (97 to 100 atoms): 597 to 693 s each on 16 vCPUs (AMD EPYC).", "r²SCAN+rVV10 elastic constants in VASP, 6 runs (97 to 105 atoms): 433 to 1,374 s each on 16 vCPUs (AMD EPYC, Intel Xeon).", "HSE06 levels in VASP, 4 runs (97 to 100 atoms): 111 to 212 s each on 16 vCPUs (AMD EPYC).", "r²SCAN optical spectrum in VASP, 4 runs (97 to 100 atoms): 515 to 1,056 s each on 16 vCPUs (AMD EPYC, Intel Xeon)."]}